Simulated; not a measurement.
{"defect": "a dangling bond on Ge, backed by two Si and one Ge", "passivant": "F", "place": "0.9 Å into the Si₀.₅Ge₀.₅ from interface 1, relaxed Si₀.₅Ge₀.₅(001) under SiO₂", "stack": "SiO₂ on relaxed Si₀.₅Ge₀.₅(001)", "series": ["one dangling bond's passivants (at H106, a dangling bond on Ge, backed by two Si and one Ge) in a stack of SiO₂ on relaxed Si₀.₅Ge₀.₅(001), by the passivant", "F on the dangling bonds in a stack of SiO₂ on relaxed Si₀.₅Ge₀.₅(001)", "F, at the dangling bond that H106 leaves in a stack of SiO₂ on relaxed Si₀.₇₅Ge₀.₂₅(001), and in stacks of the same bonding, by the channel's share of Ge"], "model": "The clean cell has 212 atoms and is 11.1 × 11.1 Å in the plane. It repeats 18 Å of Si₀.₅Ge₀.₅ and 12 Å of amorphous SiO₂, with no vacuum. In the plane the Si₀.₅Ge₀.₅ has r²SCAN's lattice constant (a = 5.550 Å). The alloy is ordered, but its atoms that bond to the film's anions are all Si, and those that bear H are Ge. Its band edges are those of a 16-atom cell, which in r²SCAN lay within 0.06 eV (about 10% of the gap) of the mean of six random 64-atom ones. The film is one small, fully bonded network of about 2.2 g/cm³, which stands in for the glass. The channel's atoms with one, two and three bonds to O number 5, 2 and 1 at interface 1, and 4, 3 and 2 at interface 2. The cell is one of 48 networks that were annealed by switching bonds under a model of springs, with four H atoms on chosen sorts of site. The learned potential PET-MAD relaxed the lowest, and r²SCAN chose among eight for a low energy, a clean gap, a small field in the channel and a usual density. The cell was aged until 47 anneals and pushes with PET-MAD proposed nothing that r²SCAN put 0.01 eV lower. r²SCAN then relaxed its atoms and its period. A real interface has many local structures, and this is only one.", "method": "Plane-wave PAW DFT in our DFT code, with waves that fade out about a cutoff of 510 eV and end at 561, the one k-point (¼, ¼, ¼) and 0.01 eV of Gaussian smearing. The meta-GGA r²SCAN and the screened hybrid HSE06 each relaxed all the atoms, at a fixed lattice. The learned potential PET-MAD, which knows no charge, relaxed 10 starts of the bare defect and 40 with the passivant, and proposed their forms. Rough neutral single points, and then the relaxed states' orbitals, suggested which charges could be stable with the Fermi level between about -1.6 and 2.5 eV on HSE06's scale below. No charge past ±4 was tried, nor past ±2 in a cell that differs from the clean one only by an O atom or an added H. r²SCAN relaxed the likeliest forms, and any that were built by rule, with the charge +3, +2, +1, 0 or −1 when bare and 0, −1 or −2 with the passivant. In each charge that the passivated one held, it also relaxed any new form among the lowest two that another learned potential found from those forms and 32 or more distortions. For the passivated defect that search had two rounds, whose starts and forms are counted together, repeats included. The second had more and other distortions, and handed up to twice as many forms to r²SCAN. HSE06 relaxed the lowest of them, and further starts. Each charge's lowest state was then solved again with a free spin and a search for lower electronic states. A charge counts only if it stays at the defect, and its periodic images are removed by this study's own solution of Komsa and Pasquarello's model for layered dielectrics. The single points are only of the charges that HSE06 holds. So small a cell can't show a shallow level. A layer's band edges are calculated apart, in the same functional on a k-mesh, and lined up by the potential at its inner atoms. They are the bulk material's, and lack a thin layer's confinement, though a monolayer's are those of the lone sheet. A crystal's have r²SCAN's shift from spin–orbit coupling, which nothing else has, and a glass's lie in the tails of its bands. No energy has vibrations or temperature.", "known_errors": "Against 10 measured activation energies of H₂'s reaction with dangling bonds and of the H's loss, with zero-point terms, HSE06 was 0.35 eV off on average (16% of their size). That missed our marks, but beat predicting no change between like cases. The others' mean misses were: HISS 0.36 eV (17%), r²SCAN 0.39 eV (18%). At the Si and Ge of a channel, its barriers counted from H₂ in the gas were on average 0.33 eV too low (21%), and its energies to free an H atom 0.48 eV too high (18%). Some of the measured barriers count from H₂ dissolved in the oxide, which could move that first error by 0.1 eV (6%) either way. Those are all in Si, SiGe, SiC or SiO₂, and no other material's, passivant's or step's energy was checked. r²SCAN's anharmonic X–H stretches were on average 2.6% from 12 measured ones, some of them on free surfaces. That failed our check, as it did no better between like cases than predicting no change. Against 10 measured levels of dangling bonds at Si and SiC under SiO₂, HSE06 was 0.58 eV off on average (28% of the gap). That failed our check, as it did no better between like cases than predicting no change. On Si its +1/0 levels were on average 0.31 eV too low (28%), and its 0/−1 levels 0.13 eV too high (12%). On SiC those of a C adatom over a second-layer C, which may not be the measured centre, were 2.01 eV too high (62%). Against 46 measured levels of main-group defects in bulk crystals, placed in the middle of such stacks' channels, HSE06 gave a value for 43, and was 0.13 eV off on average (7% of the gap). That missed our marks, but beat predicting no change between like cases. Against 24 measured levels of transition metals placed likewise, HSE06 was 0.18 eV off on average (13% of the gap). That passed our check. Against 9 measured levels in insulators, which are less surely assigned, HSE06 gave a value for 7, and was 0.54 eV off on average (8% of the insulator's calculated gap), mostly too low. That missed our marks, but beat predicting no change between like cases. Against 36 measured valence offsets at insulators, HSE06 was 0.73 eV off on average (36% of their size), mostly too low. That missed our marks, but beat predicting no change between like cases. HSE06's isotropic hyperfine couplings were a median of 22% from 9 measured ones. That missed our marks, but beat predicting no change between like cases. This stack's HSE06 barrier for electrons from Si₀.₅Ge₀.₅ into amorphous SiO₂, as a mean over its interfaces, is 0.82 eV (27%) under one laboratory's measurement. A 4×4 k-mesh moved r²SCAN's formation energies of seven defects by up to 0.03 eV (about 1%) in a stack on Si that is 12 Å wide, and a Si vacancy's by 0.18 eV (about 5%) in one of 11 Å. The search for forms had one round unless the method says two, and it can miss a lower one, above all in a glass. After one round, a harder search put some charge over 0.1 eV lower in r²SCAN in 18 of 70 random defects, by 0.55 eV on average (19% of those formation energies) and up to 1.3. After two, a third round did so in 8 of 50 others, by 0.47 eV on average (23% of those formation energies) and up to 1.0. A state with fewer than two unpaired electrons had our DFT code's light search for lower electronic states, and its standard one lowered none of 180 such states. In 139 defects, VASP's r²SCAN levels on the same structures differed by 0.02 eV on average (0.8% of the first layer's HSE06 gap). In 73 cases drawn at random, a wider search from another seed found a passivated form over 0.1 eV lower in r²SCAN for 21, by up to 3.44 eV (74% of its binding energy). In 69 cases, VASP's r²SCAN binding energy on the same structures differed by 0.03 eV on average (0.5%).", "notes": ["The stack was built round an H atom at this site, so a larger passivant may have less room than one that was there as the insulator grew.", "In each charge the search preferred forms in which the passivant stays as a cap on that atom. One with other bonds can be lower.", "In HSE06's charge −1 the passivant has left the defect's own atoms, and bonds to Si97.", "In HSE06's charge −2 the passivant has left the defect's own atoms, and bonds to Si97.", "The lone interstitial: In HSE06's charge +1 it brings the new bonds Si53–F213 and Si62–F213. In HSE06's charge −1 it brings the new bond Si53–F213.", "Where a charge has rebonded, that goes into its binding and reaction energies too.", "At a level outside the gap of Si₀.₅Ge₀.₅, one of the two charges would in time give its carrier to those bands. It stays at the defect here, since this thin cell's gap is wider or its own atoms hold it.", "With the passivant: In HSE06's charge −1 and −2 every held start rebonded, so that the defect left the site at which it was made, or spread into the glass. A level to a charge that stayed includes that rearrangement, which needn't be undone when the carrier returns."], "conventions": "Edges, levels and orbitals count from each functional's own valence edge of Si₀.₅Ge₀.₅, where that layer comes nearest to the bare defect, though a lone interstitial inside that layer counts from the edge at its own place. A built-in field makes that edge vary with depth, which moves any energy that changes the charge. A binding energy is what it takes to remove the passivant, and a reaction energy is negative where passivation gives energy off. An energy at an edge or at mid-gap has the Fermi level there in Si₀.₅Ge₀.₅, and each defect in its lowest held charge. Atoms keep their numbers in the clean stack, added ones follow those, and z runs across the layers. Each near atom is at its periodic image nearest the defect, so a bond may cross the cell's edge. An IAO charge is an atom's charge in our DFT code's intrinsic atomic orbitals.", "band_edges_eV": {"HSE06": {"Si₀.₅Ge₀.₅": {"valence": 0.0, "conduction": 0.93}, "amorphous SiO₂": {"valence": -4.28, "conduction": 3.19}}, "HISS": {"Si₀.₅Ge₀.₅": {"valence": 0.0, "conduction": 1.18}, "amorphous SiO₂": {"valence": -4.83, "conduction": 3.71}}, "TASK": {"Si₀.₅Ge₀.₅": {"valence": 0.0, "conduction": 0.9}, "amorphous SiO₂": {"valence": -4.03, "conduction": 4.47}}, "r²SCAN": {"Si₀.₅Ge₀.₅": {"valence": 0.0, "conduction": 0.6}, "amorphous SiO₂": {"valence": -3.65, "conduction": 2.71}}, "G₀W₀ from HSE06, in the bulk crystal, on HSE06's scale, with no like correction to the defect's levels": {"known_error": "G₀W₀'s edges aren't shown to be better than the hybrids'. It has no vertex terms or vibrations, its gap of Si is 1.41 eV, or 26% over the 1.12 measured at room temperature, and a start from r²SCAN made seven crystals' gaps 6 to 15% narrower.", "Si₀.₅Ge₀.₅": {"valence": -0.55, "conduction": 0.62}}}, "binding_energy_eV": {"against a free F atom": {"with both in charge 0": {"HSE06": 4.85, "HISS": 4.93, "r²SCAN": 5.02}, "with both in charge −1": {"HSE06": 3.6, "HISS": 3.7, "r²SCAN": 3.9}, "at the valence edge": {"HSE06": 4.85, "HISS": 4.93, "r²SCAN": 5.02}, "at mid-gap": {"HSE06": 4.68, "HISS": 4.93, "r²SCAN": 4.81}, "at the conduction edge": {"HSE06": 4.22, "HISS": 4.35, "r²SCAN": 4.51}}, "against interstitial F, as found at one place 8.8 Å into the Si₀.₅Ge₀.₅": {"at the valence edge, where HSE06 gives that the charge +1": {"HSE06": 1.74, "r²SCAN": 1.9}, "at mid-gap, where HSE06 gives that the charge +1": {"HSE06": 2.04, "r²SCAN": 1.9}, "at the conduction edge, where HSE06 gives that the charge −1": {"HSE06": 1.16, "r²SCAN": 1.31}}}, "reaction_energy_at_mid-gap_eV": {"exchanging atoms with F₂ molecules": {"HSE06": -3.91, "HISS": -4.29, "r²SCAN": -3.96}, "from HF, giving off 1/2 H₂": {"HSE06": -1.0, "HISS": -1.25, "r²SCAN": -1.14}}, "effect on the gap of Si₀.₅Ge₀.₅": {"bare, it has a deep level in the gap; with the passivant, it is neutral across the gap": ["HSE06", "HISS", "TASK", "r²SCAN"]}, "lowest_held_charges_as_the_Fermi_level_rises_through_that_gap": {"bare": {"HSE06": ["0", "−1"], "HISS": ["0", "−1"], "TASK": ["0", "−1"], "r²SCAN": ["0", "−1"]}, "passivated": {"HSE06": ["0"], "HISS": ["0"], "TASK": ["0"], "r²SCAN": ["0"]}}, "charge_transition_levels_eV": {"bare": {"+1/0": {"HSE06": -0.4, "HISS": -0.32, "TASK": -0.67}, "0/−1": {"HSE06": 0.3, "HISS": 0.6, "TASK": 0.15, "r²SCAN": 0.09}}, "passivated": {"0/−1, which are never the lowest together in HSE06": {"HSE06": 1.55, "HISS": 1.83, "TASK": 1.48, "r²SCAN": 1.21}, "0/−2": {"HSE06": 1.36, "HISS": 1.68, "TASK": 1.32, "r²SCAN": 1.06}, "−1/−2, which are never the lowest together in HSE06": {"HSE06": 1.17, "HISS": 1.53, "TASK": 1.16, "r²SCAN": 0.9}}}, "agreement_of_the_functionals": {"spread_of_the_binding_energy_at_mid-gap": "0.25 eV, or 5% of HSE06's binding energy", "all_give_the_reaction_with_the_elements_one_sign": true}, "bare_at_mid-gap_in_HSE06": [{"charge": "−1", "net_spin_moment_mu_B": 0, "atoms": [{"atom": "Ge102", "bonds_angstrom": {"Si105": 2.451, "Si94": 2.457, "Ge91": 2.526}, "bond_angles_degrees": [95.3, 95.3, 102.4], "iao_charge": -0.31, "iao_charge_in_the_clean_stack": -0.05}], "largest_move_of_a_host_atom_angstrom": {"within 5 Å": 0.46, "beyond": 0.05}, "localised_orbitals": [{"eV": -0.18, "spin": "both", "filling": 1.0, "share_on_the_near_atoms": 0.66, "largest_shares": {"Ge102": 0.39, "Si94": 0.08}}], "included_correction_for_periodic_images_eV": 0.05}], "passivated_in_HSE06": [{"charge": "0", "net_spin_moment_mu_B": 0, "atoms": [{"atom": "F213", "bonds_angstrom": {"Ge102": 1.768}, "iao_charge": -0.54}, {"atom": "Ge102", "bonds_angstrom": {"F213": 1.768, "Si105": 2.412, "Si94": 2.422, "Ge91": 2.479}, "bond_angles_degrees": [102.5, 103.2, 107.7, 108.7, 115.3, 118.3], "iao_charge": 0.43, "iao_charge_in_the_clean_stack": -0.05}], "new_bonds_angstrom": {"Ge102–F213": 1.77}, "largest_move_of_a_host_atom_angstrom": {"within 5 Å": 0.09, "beyond": 0.02}, "included_correction_for_periodic_images_eV": 0.0, "near_atoms_angstrom": {"F213": [0.58, -0.63, 0.24], "Ge102": [-0.58, 0.63, -0.24], "Si94": [-2.06, -0.57, -1.74], "Ge91": [0.81, 2.19, -1.57], "Si105": [-1.55, 1.88, 1.58], "O158": [1.6, 1.6, 1.99], "O212": [-2.02, -2.65, 0.58], "Ge86": [-0.64, -2.01, -3.05], "O209": [-0.53, 3.02, 2.11], "O155": [3.0, -0.58, 2.14], "O143": [-2.67, 2.6, 0.66], "Si101": [-3.23, -2.02, -0.36], "O150": [-2.27, 1.2, 2.86], "Si133": [3.09, 1.0, 2.09], "Si97": [2.75, -2.72, -0.54], "Ge89": [0.84, -3.46, -1.75], "Si90": [3.57, -0.72, -1.63], "O195": [2.58, -2.83, 1.12], "O178": [-0.53, -2.92, 2.8]}}, {"charge": "−1", "net_spin_moment_mu_B": 1, "atoms": [{"atom": "F213", "bonds_angstrom": {"Si97": 1.668}, "iao_charge": -0.58}, {"atom": "Ge102", "bonds_angstrom": {"Si94": 2.39, "Si105": 2.395, "Ge91": 2.454}, "bond_angles_degrees": [108.3, 109.3, 119.7], "iao_charge": -0.08, "iao_charge_in_the_clean_stack": -0.05}], "new_bonds_angstrom": {"Si97–F213": 1.67}, "largest_move_of_a_host_atom_angstrom": {"within 5 Å": 0.54, "beyond": 0.13}, "hirshfeld_spins": {"Ge102": 0.56}, "hyperfine_couplings_MHz": [{"atom": "F213", "isotope": "F-19", "isotropic": 388.0, "principal_values": [347.7, 348.1, 468.3]}, {"atom": "Ge102", "isotope": "Ge-73", "isotropic": -180.0, "principal_values": [-239.6, -150.9, -149.6]}, {"atom": "Si85", "isotope": "Si-29", "isotropic": -36.9, "principal_values": [-44.5, -33.9, -32.3]}, {"atom": "Si105", "isotope": "Si-29", "isotropic": -26.4, "principal_values": [-33.4, -24.1, -21.7]}], "localised_orbitals": [{"eV": 0.11, "spin": "up", "filling": 1.0, "share_on_the_near_atoms": 0.67, "largest_shares": {"Ge102": 0.4}}], "included_correction_for_periodic_images_eV": 0.04}, {"charge": "−2", "net_spin_moment_mu_B": 0, "atoms": [{"atom": "F213", "bonds_angstrom": {"Si97": 1.648}, "iao_charge": -0.57}, {"atom": "Ge102", "bonds_angstrom": {"Si105": 2.425, "Si94": 2.429, "Ge91": 2.484}, "bond_angles_degrees": [98.0, 99.3, 109.1], "iao_charge": -0.26, "iao_charge_in_the_clean_stack": -0.05}], "new_bonds_angstrom": {"Si97–F213": 1.65}, "largest_move_of_a_host_atom_angstrom": {"within 5 Å": 0.46, "beyond": 0.29}, "localised_orbitals": [{"eV": 0.7, "spin": "both", "filling": 1.0, "share_on_the_near_atoms": 0.73, "largest_shares": {"Ge102": 0.39, "Si94": 0.08, "Si105": 0.07, "Ge91": 0.06}}], "included_correction_for_periodic_images_eV": 0.16}], "run_times": ["r²SCAN relaxation in our DFT code, 48 runs (211 to 213 atoms): 49 to 928 s each on 16 vCPUs (AMD EPYC, AMD EPYC 9755, AMD EPYC 9R45, Intel Xeon, Intel Xeon 6975P-C).", "search of the defect's forms with the learned potential PET-MAD, 5 runs (211 to 213 atoms): 143 to 301 s each on 16 vCPUs (AMD EPYC, Intel Xeon).", "r²SCAN single point with a search for lower states in our DFT code, 13 runs (211 to 213 atoms): 142 to 864 s each on 16 vCPUs (AMD EPYC, Intel Xeon).", "r²SCAN rough single points on the proposed forms in our DFT code, 7 runs (211 to 213 atoms): 65 to 260 s each on 16 vCPUs (AMD EPYC, Intel Xeon, Intel Xeon 6975P-C, Intel Xeon Platinum 8259CL).", "HSE06 relaxation in our DFT code, 12 runs (211 to 213 atoms): 252 to 2,723 s each on 16 vCPUs (AMD EPYC, Intel Xeon).", "HSE06 single point with a search for lower states in our DFT code, 2 runs (212 to 213 atoms): 35 to 36 s each on one H100.", "HSE06 single point with a search for lower states in our DFT code, 8 runs (211 to 213 atoms): 493 to 1,132 s each on 32 vCPUs (AMD EPYC, AMD EPYC 9755, Intel Xeon).", "HISS single point with a search for lower states in our DFT code, 4 runs (211 to 212 atoms): 46 to 56 s each on one H200.", "TASK single point with a search for lower states in our DFT code, 4 runs (211 to 212 atoms): 108 to 327 s each on 16 vCPUs (AMD EPYC, Intel Xeon).", "relaxations with a learned potential, and not DFT, 12 runs (212 to 213 atoms): 2 to 14 s each on one shared H100.", "HISS single point with a search for lower states in our DFT code, 3 runs (212 atoms): 49 s each on one H100.", "TASK single point with a search for lower states in our DFT code, 3 runs (212 atoms): 12 to 14 s each on one H100.", "r²SCAN single point with a search for lower states in our DFT code (213 atoms): 13 s on one H100."]}